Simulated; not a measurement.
{"material": "amorphous Sb₂₈Ge₂₁Si₆Te₄₅", "nominal_atomic_percent": {"Ge": 21.0, "Sb": 28.0, "Si": 6.0, "Te": 45.0}, "how_its_cells_were_made": "A learned potential (a NEP) cooled 6 melts of about 100 atoms (starting temperature 1200 K) at 0.7 K/ps, under 0.3 GPa, and another, PET-MAD, annealed them. VASP, in r²SCAN+rVV10 without spin, then relaxed each glass's atoms and volume at 0 K. The melts were cooled under a load, which was chosen to bring six trial glasses near their measured densities. So fast a quench leaves more disorder than a real glass has, and the composition may really crystallise or unmix.", "cells": 6, "density": {"method": "The volume that VASP's r²SCAN+rVV10 gave after the learned potential's quench.", "known_error": "It was about 4% under the measured density in 32 chalcogenide glasses and films.", "g_per_cm3": 5.53}, "thermal_conductivity": {"method": "Calculated by the harmonic theory of Allen and Feldman, in r²SCAN+rVV10 without spin, by our plane-wave PAW DFT code. That relaxed each cell's atoms again at its volume, to 0.003 eV/Å, and found its force constants by perturbation theory, at 300 eV and Γ. They were interpolated to 4×4×4 wavevectors, with the long-ranged forces of the Born charges. Those forces are left out in cells 3, 5 and 6, where the filled and empty levels at that k-point, which may be a defect's, lie within 0.5 eV, and the levels there are smeared by 0.05 eV. A mode's diffusivity sums its couplings to the others by the heat flux, and we gave that sum's delta function a Gaussian's standard deviation of 0.3 to 0.31 meV, which is four spacings of the lower half of the modes. The modes have Bose–Einstein statistics, and the structure is frozen at every temperature. Anharmonicity, the long free paths of sound waves, any electrons' heat and a film's interfaces are left out.", "known_error": "It usually reads low, and it failed its check on changes. For about 35 chalcogenide glasses and films at room temperature, it gave a median of about 0.75 of the measured value, and 0.6 to 1.15 for eight in ten. Most bulk selenides read about 0.7, as did Ge₂Sb₂Te₅, the best-measured film, while one laboratory's films and two Te-rich glasses mostly read high. It followed the changes among bulk Ge–Ga–Se glasses, but among like tellurides it did worse than assuming none. Other temperatures are unchecked, and many such glasses soften or crystallise below 600 K.", "numerical_tests": "In tests on about ten chalcogenide cells, another k-point moved the value at 300 K by up to 4%, and the recommended 500 eV by about 1% at most. Leaving out the Born charges' forces lowered it by 2 to 6%. VASP's force constants, with our own sum, gave 7% more in one cell. Twice the atoms moved GeSe₂'s by −1 ± 3%.", "cautions": ["Some of these results are doubtful; see the notes after them."], "at_300_k_w_per_m_k": 0.144, "its_standard_error_over_the_cells": 0.002, "by_cell_at_300_k_w_per_m_k": {"1": 0.139, "2": 0.143, "3": 0.151, "4": 0.14, "5": 0.14, "6": 0.153}, "thermal_diffusivity_at_300_k_mm2_per_s": 0.118, "by_temperature_w_per_m_k": {"100 K": 0.136, "150 K": 0.141, "200 K": 0.143, "250 K": 0.144, "300 K": 0.144, "400 K": 0.145, "500 K": 0.145, "600 K": 0.145}, "notes_on_the_results": {"cautions": ["In cells 1 and 5, some interpolated modes away from Γ are imaginary, and are left out."]}}, "minimum_thermal_conductivity": {"method": "Cahill and Pohl's formula, for comparison, with the speeds of sound from Voigt's averages of VASP's r²SCAN+rVV10 elastic constants. For those a learned potential proposed how the ions follow a strain.", "known_error": "It reads high. For about 35 chalcogenides, the value at 300 K was a median 1.3 times the measured one, and 1.1 to 2.1 for eight in ten. Such cells' Young's moduli average about 14% under the measured ones, so the speeds are probably a little low.", "longitudinal_and_transverse_speeds_km_per_s": [2.46, 1.33], "at_300_k_w_per_m_k": 0.28, "at_high_temperature_w_per_m_k": 0.28}, "thermodynamics": {"method": "Our harmonic sums over the same r²SCAN+rVV10 modes of our DFT code, at constant volume.", "known_error": "They weren't checked against measurements. They leave out anharmonicity, expansion, the glass transition and the configurational entropy.", "heat_capacity_j_per_g_k": {"100 K": 0.178, "150 K": 0.202, "200 K": 0.213, "250 K": 0.218, "300 K": 0.222, "400 K": 0.225, "500 K": 0.227, "600 K": 0.228}, "vibrational_entropy_at_300_k_j_per_k_and_mole_of_atoms": 45.8, "zero_point_energy_mev_per_atom": 21.7}, "vibrations": {"method": "Our sums over the same harmonic r²SCAN+rVV10 modes and Allen–Feldman diffusivities of our DFT code, with the cells pooled. A participation ratio is 1 where all atoms share a mode's energy equally.", "known_error": "They weren't checked against measurements. In four cells of various glasses, VASP's wavenumbers agreed within about 5 cm⁻¹ (root mean square). So small a cell describes the lowest band poorly, and overstates a localised mode's participation ratio.", "columns": ["per cent of the modes", "their mean diffusivity in mm²/s", "per cent of the conductivity at 300 K", "their mean participation ratio at Γ", "per cent of the infrared intensity at Γ, by the Born charges of cells 1, 2 and 4"], "by_wavenumber_per_cm": {"0 to 50": [20.0, 0.298, 52.4, 0.45, 7.3], "50 to 100": [32.6, 0.135, 38.4, 0.42, 22.1], "100 to 150": [18.2, 0.038, 5.9, 0.18, 29.8], "150 to 200": [16.2, 0.021, 2.8, 0.12, 16.9], "200 to 250": [6.5, 0.006, 0.3, 0.05, 6.4], "250 to 300": [0.9, 0.001, 0.0, 0.03, 1.2], "300 to 350": [3.3, 0.002, 0.0, 0.02, 11.5], "350 to 400": [1.8, 0.003, 0.0, 0.02, 4.1], "400 to 450": [0.2, 0.0, 0.0, 0.02, 0.4], "450 to 500": [0.1, 0.0, 0.0, 0.02, 0.3]}}, "dielectric_response": {"method": "Perturbation theory in r²SCAN+rVV10 by our DFT code, on one shifted k-point, with the ions' part from the harmonic modes at Γ. One soft mode can dominate that part in a cell, so these are medians over cells 1, 2 and 4.", "known_error": "These weren't checked against measurements, and defect levels in a quenched cell's gap can inflate them. In 99 chalcogenide cells the electronic constant was a median 6% above that of a method in VASP, and the static one 9%. In cells 1, 2 and 4, the program warned that the k-points may be too few for this response.", "electronic_dielectric_constant": 18.9, "static_dielectric_constant": 30.9, "mean_born_charges_e": {"Ge": 1.58, "Sb": 1.64, "Si": 1.55, "Te": -1.95}}, "run_times": ["r²SCAN+rVV10 relaxation, perturbation theory with a field and Allen–Feldman sums in our DFT code, 3 runs (100 atoms): 1,240 to 2,679 s each on 16 vCPUs (AMD EPYC).", "r²SCAN+rVV10 relaxation, perturbation theory and Allen–Feldman sums in our DFT code, 3 runs (100 atoms): 1,044 to 1,149 s each on 16 vCPUs (AMD EPYC)."]}